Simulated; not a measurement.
{"formula": "Ir2Se3", "space_group": "R-3c", "property": "infrared spectrum", "method": {"name": "r²SCAN, from the harmonic vibrations at Γ and the Born charges", "program": "dft", "known_error": "In our tests of r²SCAN on 200 measured infrared and Raman lines of 41 crystals, half of the frequencies were within 1.6% and nine in ten within 7%, soft ones worst, but no intensity was compared with a measurement."}, "notes": ["By symmetry, the optical modes are 2A1g + 5Eg, seen in Raman spectra alone; 2A2u + 4Eu, seen in infrared spectra alone; and 2A1u + 3A2g, seen in neither.", "Only a few kinds of bond are examined in naming a mode's motion, so it may also stretch others.", "The lines are at their harmonic, transverse frequencies. Stability away from Γ wasn't calculated. Intensities are areas, averaged over directions and for a mole of the formula as it's written. A relative one has the largest as 100, and is null where symmetry forbids the line. Brackets give the direction of the field that is absorbed. Only the main shares of the kinetic energy are given.", "The values leave out spin–orbit coupling."], "values": {"infrared_active_lines": 6, "strongest_line_cm-1": 262, "its_intensity_km_per_mol": 206, "total_intensity_km_per_mol": 371, "highest_polar_longitudinal_frequency_cm-1": 268, "lines": [{"frequency_cm-1": 118, "symmetry": "A2g", "relative_intensity": null, "raman_active": false, "kinetic_energy": "Ir 84%, Se 16%"}, {"frequency_cm-1": 126, "symmetry": "Eu (⊥ c)", "relative_intensity": 0, "raman_active": false, "kinetic_energy": "Ir 88%"}, {"frequency_cm-1": 137, "symmetry": "Eg", "relative_intensity": null, "raman_active": true, "kinetic_energy": "Ir 72%, Se 28%"}, {"frequency_cm-1": 149, "symmetry": "A1g", "relative_intensity": null, "raman_active": true, "kinetic_energy": "Ir 82%, Se 18%"}, {"frequency_cm-1": 157, "symmetry": "Eg", "relative_intensity": null, "raman_active": true, "kinetic_energy": "Ir 85%, Se 15%"}, {"frequency_cm-1": 169, "symmetry": "A1u", "relative_intensity": null, "raman_active": false, "kinetic_energy": "Ir 99%"}, {"frequency_cm-1": 191, "symmetry": "Eg", "relative_intensity": null, "raman_active": true, "kinetic_energy": "Se 66%, Ir 34%"}, {"frequency_cm-1": 192, "symmetry": "A2u (∥ c)", "relative_intensity": 15, "raman_active": false, "kinetic_energy": "Se 99%"}, {"frequency_cm-1": 200, "symmetry": "Eu (⊥ c)", "relative_intensity": 25, "raman_active": false, "kinetic_energy": "Se 92%"}, {"frequency_cm-1": 215, "symmetry": "A2g", "relative_intensity": null, "raman_active": false, "kinetic_energy": "Se 85%, Ir 15%"}, {"frequency_cm-1": 220, "symmetry": "Eg", "relative_intensity": null, "raman_active": true, "kinetic_energy": "Se 99%", "motion": "stretches Ir–Se"}, {"frequency_cm-1": 233, "symmetry": "Eu (⊥ c)", "relative_intensity": 0, "raman_active": false, "kinetic_energy": "Se 95%", "motion": "stretches Ir–Se"}, {"frequency_cm-1": 241, "symmetry": "A1g", "relative_intensity": null, "raman_active": true, "kinetic_energy": "Se 82%, Ir 18%", "motion": "stretches Ir–Se"}, {"frequency_cm-1": 243, "symmetry": "A2u (∥ c)", "relative_intensity": 39, "raman_active": false, "kinetic_energy": "Se 63%, Ir 37%", "motion": "stretches Ir–Se"}, {"frequency_cm-1": 253, "symmetry": "Eg", "relative_intensity": null, "raman_active": true, "kinetic_energy": "Se 91%", "motion": "stretches Ir–Se"}, {"frequency_cm-1": 262, "symmetry": "Eu (⊥ c)", "relative_intensity": 100, "raman_active": false, "kinetic_energy": "Se 64%, Ir 36%", "motion": "stretches Ir–Se"}, {"frequency_cm-1": 265, "symmetry": "A1u", "relative_intensity": null, "raman_active": false, "kinetic_energy": "Se 99%", "motion": "stretches Ir–Se"}, {"frequency_cm-1": 277, "symmetry": "A2g", "relative_intensity": null, "raman_active": false, "kinetic_energy": "Se 100%", "motion": "stretches Ir–Se"}]}, "structure": {"cell": {"a": 6.32, "c": 16.554}, "sites": [["Ir", "12c", 0, 0, 0.1485], ["Se", "18e", 0.2967, 0, 0.25]], "relaxed_in": "r²SCAN", "starting_structure": "a calculated one from the Alexandria database"}, "ground_state": {"method": "r²SCAN", "program": "dft", "energy_above_hull_meV_per_atom": 47, "magnetic_order": "none"}, "notes_on_the_results": {"notes": ["The Born charges, as means over directions and each element's atoms, are −1.94 for Ir and 1.29 for Se. A line's dipole needn't follow from the mean Born charges, since their principal values run from 0.76 to 2.30 for Se.", "The remaining notes are on the crystal's structure and ground state.", "At its size, the gap in r²SCAN is typically 20 to 40% too narrow, by our tests, and can be under half the real one."]}, "run_times": {"this_property": ["r²SCAN DFPT Γ-point phonons, permittivity and Born charges with their ground state (10 atoms, 5×5×5 k-mesh, further k-points of its own for the field's response): 85 s on 16 vCPUs (Intel Xeon)."]}}